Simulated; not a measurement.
{"material": "amorphous Al₀.₉Er₀.₁O₁.₅ on GaN", "family": "amorphous insulators on GaN and silicon carbide", "design": {"channel": "GaN", "host": "Al", "guest": "Er", "share": 0.1, "nitrogen": 0}, "what": "one cell of amorphous Al₀.₉Er₀.₁O₁.₅", "formula": "Al43Er5O72", "method": "Quenched from the melt with the learned potential PET-MAD, which also gave the vibrations, and relaxed with its cell in r²SCAN (our DFT code). The gap with vibrations is from one snapshot, so its difference from the gap at rest is noisy. A gap is at Γ. It passes over one filled level for every 20 anions, and up to as many empty ones that are spread over fewer than ten atoms. Our DFT code is version 0.2.0, and VASP is version 6.6.1, in our patched build r10. PET-MAD gives forces in two ways, as the gradient of its energy and by a quicker direct prediction, which needn't agree with it. This cell was quenched with the gradient, and the glasses in the method's own check against measurements with the direct forces. The optical permittivity is from r²SCAN in VASP.", "check_against_measurements": {"summary": "Barriers for holes were compared with 18 photoemission values from three groups, mostly of simple oxides on GaN. A change of insulator within one group's values was 0.63 eV off, against 1.03 eV for predicting no change, but among the metal oxides alone it was hardly better than predicting no change. Barriers for electrons failed the same check (1.6 eV off, no better than no change), and oxynitrides, the interface's own dipole and the other properties are unchecked.", "properties": {"barrier for holes": {"bar": "missed, with an error in a change of 0.63 eV, where 0.5 was allowed and predicting no change gives 1.03", "least_change_taken_as_resolved": "0.65 eV"}}, "failed": {"barrier for electrons": "an error in a change of 1.63 eV, against a bar of 0.50 and 1.60 for predicting no change"}}, "known_limit": "Against 12 measured cases on GaN and SiC, ten of this method's conduction edges were within about 0.8 eV, as often high as low. MgO's was about 3 eV too low, and that of an oxide of Al and Ti 1.5 eV too high. So a change in the barrier for electrons between insulators was no better than predicting none. Where our DFT code holds a lanthanide's 4f shell in the core, it uses pslibrary's PAW files with an added f projector. That projector was set by agreement with VASP, so a repeat in VASP isn't wholly independent.", "caveats": ["The learned potential treated Er as Y. DFT has Er with its 4f shell in the core, so the edges leave out any 4f levels.", "By our own rule, a cell is partly crystallised if its cations' strongest Bragg peak is over half a perfect crystal's. Glassy ones have 0.15 to 0.4 of it, and some lie between.", "The hybrid's gaps of these glasses can miss those of real films by about 2 eV either way. Silica's is 9.9 eV against a measured 8.9 (Afanas'ev and Stesmans, 2000), and MgO's barriers on GaN are 2.3 eV for holes and 0.1 for electrons, against a measured 1.2 and 2.8 (Supardan and colleagues, 2019)."], "quench_ps": 13.8, "partly_crystallised": false, "density_g_cm3": 3.588, "optical_permittivity_zz": 2.764, "gap_ev": {"r2scan": 4.331, "hse06": 5.389, "dielectric_dependent_pbe0": 7.235, "dielectric_dependent_pbe0_with_vibrations": 7.2}, "cations": {"Al": {"anions_around": 4.395, "median_bond_angstrom": 1.789}, "Er": {"anions_around": 7.2, "median_bond_angstrom": 2.339}}, "largest_force_left_ev_angstrom": 0.037, "structure_from_learned_potential": {"lattice_angstrom": [[11.376, 0.0, 0.0], [0.0, 11.376, 0.0], [0.0, 0.0, 11.376]], "sites_fractional": [["O", 0.2076, 0.2944, 0.8143], ["Al", 0.1836, 0.8167, 0.3623], ["O", 0.4414, 0.2323, 0.8554], ["O", 0.4803, 0.6931, 0.3041], ["Al", 0.6363, 0.9645, 0.9652], ["O", 0.2384, 0.8799, 0.7693], ["Al", 0.7705, 0.3361, 0.3501], ["Er", 0.3014, 0.7132, 0.8832], ["O", 0.5647, 0.2916, 0.1213], ["Al", 0.8588, 0.0251, 0.5247], ["O", 0.0827, 0.0752, 0.8025], ["O", 0.6093, 0.1432, 0.7083], ["O", 0.5812, 0.745, 0.4945], ["Er", 0.0195, 0.185, 0.2174], ["O", 0.2918, 0.3536, 0.0405], ["O", 0.8852, 0.3765, 0.878], ["O", 0.0854, 0.8079, 0.2367], ["O", 0.2007, 0.9318, 0.4696], ["Al", 0.2752, 0.9519, 0.6285], ["Al", 0.0596, 0.4307, 0.5799], ["O", 0.9232, 0.3106, 0.3357], ["O", 0.0127, 0.8952, 0.8971], ["O", 0.9813, 0.0558, 0.4471], ["O", 0.192, 0.1031, 0.6073], ["O", 0.3931, 0.3921, 0.6646], ["Al", 0.1296, 0.0689, 0.4691], ["Al", 0.4852, 0.5327, 0.7299], ["O", 0.7223, 0.7086, 0.8979], ["Al", 0.3025, 0.1711, 0.2751], ["Al", 0.2123, 0.2253, 0.9924], ["O", 0.3909, 0.0491, 0.7031], ["Al", 0.5058, 0.7828, 0.6289], ["O", 0.6821, 0.2522, 0.9133], ["Al", 0.7374, 0.1459, 0.8092], ["Al", 0.5046, 0.2815, 0.7234], ["O", 0.8735, 0.9964, 0.6819], ["O", 0.7484, 0.1313, 0.4913], ["Al", 0.2066, 0.7683, 0.1223], ["O", 0.1727, 0.1591, 0.3554], ["Al", 0.9319, 0.8263, 0.2214], ["O", 0.0601, 0.2235, 0.0189], ["O", 0.6764, 0.8625, 0.0755], ["O", 0.8338, 0.7644, 0.331], ["Al", 0.0024, 0.7443, 0.9504], ["O", 0.7655, 0.9043, 0.5206], ["Al", 0.8117, 0.6534, 0.7876], ["O", 0.5438, 0.2845, 0.5686], ["Al", 0.719, 0.4054, 0.863], ["O", 0.7474, 0.3712, 0.5003], ["Al", 0.5257, 0.0296, 0.6326], ["Al", 0.7312, 0.9707, 0.1786], ["O", 0.5919, 0.8993, 0.6823], ["O", 0.1165, 0.3574, 0.2176], ["O", 0.6395, 0.9755, 0.3002], ["O", 0.7536, 0.6024, 0.4498], ["Al", 0.8984, 0.3734, 0.7224], ["Al", 0.9435, 0.012, 0.8216], ["O", 0.5677, 0.412, 0.7966], ["O", 0.1206, 0.4524, 0.4414], ["O", 0.2748, 0.5537, 0.2188], ["O", 0.9063, 0.7629, 0.0757], ["O", 0.6764, 0.0736, 0.0731], ["Al", 0.7506, 0.7578, 0.4784], ["Al", 0.4765, 0.4195, 0.5257], ["O", 0.1826, 0.5021, 0.6466], ["O", 0.3923, 0.8647, 0.5646], ["O", 0.8824, 0.9742, 0.204], ["Al", 0.7559, 0.7343, 0.0422], ["Er", 0.4729, 0.3875, 0.9776], ["O", 0.366, 0.314, 0.2722], ["Al", 0.4034, 0.0849, 0.8516], ["Al", 0.133, 0.1933, 0.7203], ["Al", 0.0249, 0.4334, 0.3151], ["O", 0.031, 0.2992, 0.6628], ["O", 0.5206, 0.0491, 0.4835], ["O", 0.3555, 0.5185, 0.8433], ["O", 0.4609, 0.6858, 0.7383], ["O", 0.9534, 0.6605, 0.836], ["O", 0.2966, 0.8408, 0.2489], ["O", 0.6386, 0.243, 0.3258], ["Al", 0.2272, 0.5631, 0.4933], ["Al", 0.2667, 0.4244, 0.7541], ["O", 0.2684, 0.0865, 0.9246], ["Al", 0.751, 0.5086, 0.5757], ["Al", 0.6929, 0.225, 0.068], ["O", 0.7642, 0.5057, 0.7426], ["O", 0.7226, 0.6442, 0.1623], ["O", 0.1393, 0.6891, 0.9993], ["Al", 0.9204, 0.2562, 0.9705], ["O", 0.9516, 0.5574, 0.2804], ["O", 0.2395, 0.144, 0.135], ["O", 0.53, 0.4518, 0.3821], ["O", 0.7766, 0.7372, 0.6585], ["O", 0.9184, 0.4798, 0.6053], ["O", 0.8769, 0.1359, 0.8824], ["O", 0.7308, 0.4519, 0.2573], ["O", 0.7267, 0.98, 0.8404], ["Al", 0.5224, 0.349, 0.2629], ["Al", 0.5182, 0.6088, 0.4286], ["Al", 0.7479, 0.8907, 0.689], ["Al", 0.2586, 0.4061, 0.1854], ["O", 0.2182, 0.89, 0.0168], ["O", 0.364, 0.7158, 0.0653], ["O", 0.7852, 0.2657, 0.7046], ["O", 0.485, 0.9895, 0.9437], ["O", 0.4058, 0.0573, 0.2753], ["O", 0.3804, 0.5506, 0.4985], ["O", 0.5018, 0.503, 0.1504], ["Al", 0.1635, 0.9613, 0.8843], ["Al", 0.8103, 0.6045, 0.2957], ["O", 0.5788, 0.5272, 0.5932], ["O", 0.669, 0.4698, 0.9908], ["Al", 0.4064, 0.6248, 0.1868], ["Al", 0.6959, 0.2475, 0.5785], ["Al", 0.6582, 0.5098, 0.1345], ["Al", 0.6289, 0.1001, 0.3888], ["Er", 0.354, 0.9888, 0.101], ["Er", 0.4587, 0.8896, 0.372], ["O", 0.1839, 0.6967, 0.45], ["O", 0.8412, 0.2505, 0.1042]]}, "structure_after_r2scan": {"lattice_angstrom": [[11.455, 0.125, 0.017], [0.125, 11.403, 0.054], [0.017, 0.054, 11.158]], "sites_fractional": [["O", 0.2073, 0.2944, 0.8194], ["Al", 0.1853, 0.8181, 0.3673], ["O", 0.4414, 0.232, 0.8576], ["O", 0.4826, 0.6939, 0.3043], ["Al", 0.6328, 0.9663, 0.9687], ["O", 0.2435, 0.8791, 0.7741], ["Al", 0.7739, 0.3332, 0.3437], ["Er", 0.3054, 0.7112, 0.882], ["O", 0.5624, 0.2926, 0.1188], ["Al", 0.8589, 0.0222, 0.5232], ["O", 0.0811, 0.0759, 0.8061], ["O", 0.61, 0.1439, 0.7079], ["O", 0.5823, 0.7472, 0.4953], ["Er", 0.0308, 0.1942, 0.2174], ["O", 0.2946, 0.3561, 0.0396], ["O", 0.8806, 0.3734, 0.877], ["O", 0.0874, 0.8029, 0.2402], ["O", 0.1988, 0.9332, 0.4751], ["Al", 0.2785, 0.953, 0.6298], ["Al", 0.0594, 0.4347, 0.5825], ["O", 0.9281, 0.3139, 0.335], ["O", 0.0146, 0.8896, 0.8916], ["O", 0.9823, 0.0581, 0.4502], ["O", 0.1955, 0.1053, 0.611], ["O", 0.3899, 0.3892, 0.6635], ["Al", 0.1287, 0.0714, 0.4729], ["Al", 0.4831, 0.5322, 0.7275], ["O", 0.7288, 0.7155, 0.8901], ["Al", 0.3032, 0.1733, 0.2786], ["Al", 0.2121, 0.2312, 0.9908], ["O", 0.3938, 0.0476, 0.7053], ["Al", 0.5068, 0.7842, 0.6305], ["O", 0.6824, 0.2527, 0.915], ["Al", 0.7373, 0.1447, 0.8112], ["Al", 0.5036, 0.2797, 0.722], ["O", 0.8728, 0.9926, 0.6832], ["O", 0.7484, 0.1293, 0.4888], ["Al", 0.2061, 0.7692, 0.124], ["O", 0.173, 0.1632, 0.3589], ["Al", 0.9347, 0.8203, 0.2221], ["O", 0.0596, 0.2293, 0.0196], ["O", 0.6794, 0.8615, 0.0756], ["O", 0.8329, 0.761, 0.3305], ["Al", 0.0058, 0.7394, 0.9457], ["O", 0.7654, 0.9045, 0.5192], ["Al", 0.8161, 0.6484, 0.7828], ["O", 0.5435, 0.2852, 0.5644], ["Al", 0.7163, 0.4037, 0.8606], ["O", 0.7464, 0.369, 0.4961], ["Al", 0.5289, 0.0302, 0.6349], ["Al", 0.7337, 0.9663, 0.1804], ["O", 0.5927, 0.8971, 0.6848], ["O", 0.1206, 0.3633, 0.2169], ["O", 0.6377, 0.9712, 0.3006], ["O", 0.7439, 0.6012, 0.4445], ["Al", 0.8963, 0.3684, 0.7191], ["Al", 0.9449, 0.0104, 0.8219], ["O", 0.5659, 0.409, 0.7925], ["O", 0.1207, 0.4572, 0.4417], ["O", 0.2757, 0.5588, 0.2176], ["O", 0.9097, 0.7574, 0.0737], ["O", 0.6766, 0.0728, 0.0762], ["Al", 0.751, 0.7574, 0.4782], ["Al", 0.4716, 0.4189, 0.5216], ["O", 0.1806, 0.5029, 0.6505], ["O", 0.3936, 0.8652, 0.5623], ["O", 0.8827, 0.9668, 0.2051], ["Al", 0.7601, 0.7352, 0.0379], ["Er", 0.4735, 0.3879, 0.9756], ["O", 0.3667, 0.315, 0.2755], ["Al", 0.4021, 0.0861, 0.8556], ["Al", 0.1341, 0.1939, 0.7248], ["Al", 0.0257, 0.4371, 0.3148], ["O", 0.0331, 0.3006, 0.6644], ["O", 0.5216, 0.0491, 0.4833], ["O", 0.3556, 0.5189, 0.8432], ["O", 0.4616, 0.6854, 0.7402], ["O", 0.956, 0.6504, 0.835], ["O", 0.2975, 0.8419, 0.2531], ["O", 0.6425, 0.2403, 0.3209], ["Al", 0.2264, 0.5645, 0.4955], ["Al", 0.2666, 0.4238, 0.7575], ["O", 0.2667, 0.0873, 0.9263], ["Al", 0.7471, 0.5056, 0.5712], ["Al", 0.6924, 0.223, 0.0725], ["O", 0.7597, 0.5053, 0.7391], ["O", 0.721, 0.6444, 0.1575], ["O", 0.1457, 0.6919, 0.9944], ["Al", 0.9178, 0.2537, 0.9728], ["O", 0.9489, 0.5585, 0.2757], ["O", 0.2371, 0.1499, 0.1375], ["O", 0.53, 0.4521, 0.3781], ["O", 0.7818, 0.7349, 0.6522], ["O", 0.9152, 0.4776, 0.6014], ["O", 0.8761, 0.1323, 0.8859], ["O", 0.7314, 0.4509, 0.2517], ["O", 0.7222, 0.9826, 0.8417], ["Al", 0.5224, 0.3474, 0.2625], ["Al", 0.5248, 0.6082, 0.4308], ["Al", 0.7485, 0.8882, 0.6907], ["Al", 0.2614, 0.4111, 0.1856], ["O", 0.2063, 0.8987, 0.0288], ["O", 0.3639, 0.7213, 0.0633], ["O", 0.7854, 0.2623, 0.7023], ["O", 0.4814, 0.9901, 0.9525], ["O", 0.4023, 0.0551, 0.2765], ["O", 0.3786, 0.5518, 0.4978], ["O", 0.4992, 0.5052, 0.1455], ["Al", 0.1627, 0.9607, 0.8873], ["Al", 0.8071, 0.6033, 0.2915], ["O", 0.5746, 0.5268, 0.5882], ["O", 0.6628, 0.4744, 0.9848], ["Al", 0.4069, 0.6282, 0.1869], ["Al", 0.6948, 0.2462, 0.5756], ["Al", 0.6545, 0.5129, 0.1308], ["Al", 0.6298, 0.0973, 0.3873], ["Er", 0.3452, 0.9903, 0.1042], ["Er", 0.4621, 0.8897, 0.3716], ["O", 0.1801, 0.6997, 0.459], ["O", 0.8395, 0.2474, 0.1094]]}, "run_times": ["r²SCAN and HSE06 on the channel's crystal in our DFT code (4 atoms): 11 s on 16 vCPUs (Intel Xeon).", "melt and quench of the insulator on the channel with PET-MAD, 10 runs (302 atoms): 884 to 2,356 s each on 16 vCPUs (AMD EPYC, Intel Xeon).", "r²SCAN relaxation of the stack in our DFT code, 10 runs (392 atoms): 350 to 906 s each on 16 vCPUs (Intel Xeon).", "melt, quench and vibrations of the glass with PET-MAD, on its energy's gradient, 6 runs (120 atoms): 4,378 to 6,152 s each on 4 vCPUs (AMD EPYC).", "r²SCAN relaxation of the glass in our DFT code, 6 runs (120 atoms): 99 to 386 s each on 16 vCPUs (AMD EPYC, Intel Xeon).", "levels of the glass in our DFT code, once with HSE06 and twice with dielectric-dependent PBE0, 6 runs (120 atoms): 188 to 374 s each on 16 vCPUs (AMD EPYC, Intel Xeon)."]}